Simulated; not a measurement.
{"series": "Ions by the loss of NH2 from GeHₙ(NH2), in the gas", "what_changes": "the number of H ligands, n", "about": "These values are gathered from the members' own records, and the series may have further members that aren't given here. A pair of members is compared in the methods that have both. The methods disagree on it if two put it in opposite orders, each by more than any stated margin, and it's otherwise too close to tell if one is within that margin. Signs are counted likewise. A percentage is null where the mean size is within the margin. Agreement between methods doesn't show that they're right.", "quantities": [{"quantity": "the threshold at 0 K of dissociative attachment, with the electron on what is lost, in eV", "methods_and_checks": ["A threshold is the least energy that an electron has to bring for the parts at rest, with no barrier or resonance calculated, and a negative one means that the step gives out energy. Single points in PySCF, in a triple-zeta basis with diffuse functions (quadruple zeta for CCSD(T)), on ωB97X-D3(BJ) structures, with a shared spin–orbit shift and, unless the value is vertical, zero-point energy. A member may never have been made. Each ion has the lowest form that any start reached. Other isomers weren't searched for, and may lie lower. Thresholds of attachment aren't checked against measurements."], "members": [{"member": "e⁻ + Ge(NH2) → Ge + NH2⁻", "note": "One determinant may give only part of the spin–orbit lowering of the free Ge, so thresholds that produce it may be too high.", "ωB97M-V": 2.96, "PBE0-D3(BJ)": 3.06, "r²SCAN-D4": 3.08, "B2GP-PLYP-D3(BJ)": 3.0, "CCSD(T)": 2.89}, {"member": "e⁻ + GeH(NH2) → GeH + NH2⁻", "ωB97M-V": 3.07, "PBE0-D3(BJ)": 3.15, "r²SCAN-D4": 3.13, "B2GP-PLYP-D3(BJ)": 3.11, "CCSD(T)": 3.05}, {"member": "e⁻ + GeH2(NH2) → GeH2 + NH2⁻", "ωB97M-V": 1.81, "PBE0-D3(BJ)": 2.06, "r²SCAN-D4": 2.11, "B2GP-PLYP-D3(BJ)": 1.93, "CCSD(T)": 1.8}, {"member": "e⁻ + GeH3(NH2) → GeH3 + NH2⁻", "ωB97M-V": 2.85, "PBE0-D3(BJ)": 2.89, "r²SCAN-D4": 2.78, "B2GP-PLYP-D3(BJ)": 2.89, "CCSD(T)": 2.84}], "agreement": {"margin": 0.05, "all methods": {"on_each_member's_sign": {"agree": 4, "disagree": 0}, "on_each_pair's_order": {"agree": 4, "disagree": 0, "too_close_to_tell": 2}}, "PBE0-D3(BJ) against ωB97M-V": {"on_each_member's_sign": {"agree": 4, "disagree": 0}, "on_each_pair's_order": {"agree": 6, "disagree": 0}, "mean_difference": 0.118, "mean_absolute_difference_as_percent_of_the_mean_size": 4.4, "mean_absolute_difference_in_changes_between_members_as_percent_of_their_mean_size": 16.7}, "r²SCAN-D4 against ωB97M-V": {"on_each_member's_sign": {"agree": 4, "disagree": 0}, "on_each_pair's_order": {"agree": 5, "disagree": 0, "too_close_to_tell": 1}, "mean_difference": 0.102, "mean_absolute_difference_as_percent_of_the_mean_size": 5.1, "mean_absolute_difference_in_changes_between_members_as_percent_of_their_mean_size": 30.1}, "B2GP-PLYP-D3(BJ) against ωB97M-V": {"on_each_member's_sign": {"agree": 4, "disagree": 0}, "on_each_pair's_order": {"agree": 6, "disagree": 0}, "mean_difference": 0.06, "mean_absolute_difference_as_percent_of_the_mean_size": 2.2, "mean_absolute_difference_in_changes_between_members_as_percent_of_their_mean_size": 6.2}, "CCSD(T) against ωB97M-V": {"on_each_member's_sign": {"agree": 4, "disagree": 0}, "on_each_pair's_order": {"agree": 5, "disagree": 0, "too_close_to_tell": 1}, "mean_difference": -0.0275, "mean_absolute_difference_as_percent_of_the_mean_size": 1.0, "mean_absolute_difference_in_changes_between_members_as_percent_of_their_mean_size": 4.9}}}, {"quantity": "the threshold at 0 K of dissociative ionisation, in eV", "methods_and_checks": ["A threshold is the least energy that an electron has to bring for the parts at rest, with no barrier or resonance calculated, and a negative one means that the step gives out energy. Single points in PySCF, in a triple-zeta basis with diffuse functions (quadruple zeta for CCSD(T)), on ωB97X-D3(BJ) structures, with a shared spin–orbit shift and, unless the value is vertical, zero-point energy. A member may never have been made. Each ion has the lowest form that any start reached. Other isomers weren't searched for, and may lie lower. The check that follows covers only the members that are marked as within it. On 16 measured thresholds of dissociative ionisation (of halomethanes, three hydrides and three carbonyls), ωB97M-V is off by a mean of 0.25 eV (2.1%), which passes the limit of 3% that was set beforehand, as do its trends."], "members": [{"member": "e⁻ + Ge(NH2) → Ge⁺ + NH2 + 2 e⁻", "ωB97M-V": 11.28, "PBE0-D3(BJ)": 11.43, "r²SCAN-D4": 11.56, "B2GP-PLYP-D3(BJ)": 11.36, "CCSD(T)": 11.41}, {"member": "e⁻ + GeH(NH2) → GeH⁺ + NH2 + 2 e⁻", "ωB97M-V": 11.42, "PBE0-D3(BJ)": 11.53, "r²SCAN-D4": 11.65, "B2GP-PLYP-D3(BJ)": 11.49, "CCSD(T)": 11.54}, {"member": "e⁻ + GeH2(NH2) → GeH2⁺ (as loosely held pieces) + NH2 + 2 e⁻", "note": "GeH2⁺ has 2 stretched or broken Ge–H bonds (2.19 Å) and 1 new H–H contact at a bonding distance (0.77 Å). Without the long bonds, its pieces are Ge (Hirshfeld charge +0.82) and H2 (Hirshfeld charge +0.18). So this value isn't comparable with an intact ion's.", "ωB97M-V": 11.22, "PBE0-D3(BJ)": 11.4, "r²SCAN-D4": 11.54, "B2GP-PLYP-D3(BJ)": 11.32, "CCSD(T)": 11.41}, {"member": "e⁻ + GeH3(NH2) → GeH3⁺ + NH2 + 2 e⁻", "ωB97M-V": 11.42, "PBE0-D3(BJ)": 11.44, "r²SCAN-D4": 11.46, "B2GP-PLYP-D3(BJ)": 11.44, "CCSD(T)": 11.54}], "agreement": {"margin": 0.05, "all methods": {"on_each_member's_sign": {"agree": 4, "disagree": 0}, "on_each_pair's_order": {"agree": 2, "disagree": 2, "too_close_to_tell": 2}}, "PBE0-D3(BJ) against ωB97M-V": {"on_each_member's_sign": {"agree": 4, "disagree": 0}, "on_each_pair's_order": {"agree": 2, "disagree": 0, "too_close_to_tell": 4}, "mean_difference": 0.115, "mean_absolute_difference_as_percent_of_the_mean_size": 1.0, "mean_absolute_difference_in_changes_between_members_as_percent_of_their_mean_size": 70.3}, "r²SCAN-D4 against ωB97M-V": {"on_each_member's_sign": {"agree": 4, "disagree": 0}, "on_each_pair's_order": {"agree": 2, "disagree": 2, "too_close_to_tell": 2}, "mean_difference": 0.218, "mean_absolute_difference_as_percent_of_the_mean_size": 1.9, "mean_absolute_difference_in_changes_between_members_as_percent_of_their_mean_size": 120.3}, "B2GP-PLYP-D3(BJ) against ωB97M-V": {"on_each_member's_sign": {"agree": 4, "disagree": 0}, "on_each_pair's_order": {"agree": 4, "disagree": 0, "too_close_to_tell": 2}, "mean_difference": 0.0675, "mean_absolute_difference_as_percent_of_the_mean_size": 0.6, "mean_absolute_difference_in_changes_between_members_as_percent_of_their_mean_size": 33.8}, "CCSD(T) against ωB97M-V": {"on_each_member's_sign": {"agree": 4, "disagree": 0}, "on_each_pair's_order": {"agree": 4, "disagree": 0, "too_close_to_tell": 2}, "mean_difference": 0.14, "mean_absolute_difference_as_percent_of_the_mean_size": 1.2, "mean_absolute_difference_in_changes_between_members_as_percent_of_their_mean_size": 29.7}}}, {"quantity": "the threshold at 0 K of dissociative attachment, with the electron on what remains, in eV", "methods_and_checks": ["A threshold is the least energy that an electron has to bring for the parts at rest, with no barrier or resonance calculated, and a negative one means that the step gives out energy. Single points in PySCF, in a triple-zeta basis with diffuse functions (quadruple zeta for CCSD(T)), on ωB97X-D3(BJ) structures, with a shared spin–orbit shift and, unless the value is vertical, zero-point energy. A member may never have been made. Each ion has the lowest form that any start reached. Other isomers weren't searched for, and may lie lower. Thresholds of attachment aren't checked against measurements."], "members": [{"member": "e⁻ + Ge(NH2) → Ge⁻ + NH2", "ωB97M-V": 2.47, "PBE0-D3(BJ)": 2.29, "r²SCAN-D4": 2.17, "B2GP-PLYP-D3(BJ)": 2.48, "CCSD(T)": 2.34}, {"member": "e⁻ + GeH(NH2) → GeH⁻ + NH2", "ωB97M-V": 2.68, "PBE0-D3(BJ)": 2.47, "r²SCAN-D4": 2.31, "B2GP-PLYP-D3(BJ)": 2.68, "CCSD(T)": 2.61}, {"member": "e⁻ + GeH2(NH2) → GeH2⁻ + NH2", "ωB97M-V": 1.47, "PBE0-D3(BJ)": 1.44, "r²SCAN-D4": 1.34, "B2GP-PLYP-D3(BJ)": 1.55, "CCSD(T)": 1.46}, {"member": "e⁻ + GeH3(NH2) → GeH3⁻ + NH2", "ωB97M-V": 1.89, "PBE0-D3(BJ)": 1.86, "r²SCAN-D4": 1.73, "B2GP-PLYP-D3(BJ)": 2.01, "CCSD(T)": 1.95}], "agreement": {"margin": 0.05, "all methods": {"on_each_member's_sign": {"agree": 4, "disagree": 0}, "on_each_pair's_order": {"agree": 6, "disagree": 0}}, "PBE0-D3(BJ) against ωB97M-V": {"on_each_member's_sign": {"agree": 4, "disagree": 0}, "on_each_pair's_order": {"agree": 6, "disagree": 0}, "mean_difference": -0.112, "mean_absolute_difference_as_percent_of_the_mean_size": 5.3, "mean_absolute_difference_in_changes_between_members_as_percent_of_their_mean_size": 16.4}, "r²SCAN-D4 against ωB97M-V": {"on_each_member's_sign": {"agree": 4, "disagree": 0}, "on_each_pair's_order": {"agree": 6, "disagree": 0}, "mean_difference": -0.24, "mean_absolute_difference_as_percent_of_the_mean_size": 11.3, "mean_absolute_difference_in_changes_between_members_as_percent_of_their_mean_size": 20.4}, "B2GP-PLYP-D3(BJ) against ωB97M-V": {"on_each_member's_sign": {"agree": 4, "disagree": 0}, "on_each_pair's_order": {"agree": 6, "disagree": 0}, "mean_difference": 0.0525, "mean_absolute_difference_as_percent_of_the_mean_size": 2.5, "mean_absolute_difference_in_changes_between_members_as_percent_of_their_mean_size": 10.2}, "CCSD(T) against ωB97M-V": {"on_each_member's_sign": {"agree": 4, "disagree": 0}, "on_each_pair's_order": {"agree": 6, "disagree": 0}, "mean_difference": -0.0375, "mean_absolute_difference_as_percent_of_the_mean_size": 3.2, "mean_absolute_difference_in_changes_between_members_as_percent_of_their_mean_size": 15.0}}}]}